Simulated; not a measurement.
{"formula": "NiAl2O4", "space_group": "Imma", "property": "a calculation that gave no result", "of": {"calculation": "a core-hole calculation", "settings": {"element": "Al", "functional": "hse06"}}, "method": {"name": "a core-hole calculation in HSE06, for the crystal as relaxed in r²SCAN+U (U = 2.4 eV on Ni)", "program": "dft"}, "notes": ["The remaining notes are on the crystal's structure and ground state.", "In our tests on oxides of divalent Mn or Ni, the gap in r²SCAN with a U was mostly too narrow, by up to 1.8 eV.", "r²SCAN+U can choose the wrong magnetic order, or give one to a crystal that really has none."], "caution": "The crystal's structure or ground state is in some doubt; see the notes after the results.", "structure": {"cell": {"a": 5.693, "b": 5.859, "c": 7.938}, "sites": [["Ni", "4e", 0, 0.25, 0.634], ["Al", "4a", 0, 0, 0], ["Al", "4c", 0.25, 0.25, 0.25], ["O", "8h", 0, 0.0357, 0.2382], ["O", "8i", 0.2213, 0.25, 0.0096]], "relaxed_in": "r²SCAN+U (U = 2.4 eV on Ni)", "starting_structure": "a calculated one from the Materials Project"}, "ground_state": {"method": "r²SCAN+U", "program": "dft", "energy_above_hull_meV_per_atom": 61, "magnetic_order": "antiferromagnetic"}, "notes_on_the_results": {"notes": ["The electrons did not reach self-consistency.", "The remaining notes are on the crystal's structure and ground state.", "The crystal's relaxation began in space group Fd-3m with 14 atoms in the primitive cell, and didn't keep that symmetry.", "The crystal lies 61 meV per atom above another structure of this formula, one from OQMD in space group P4_122."]}, "run_times": {"this_calculation": ["HSE06 single point (28 atoms, 16 k-points, spin-polarised): 2.6 min on 16 vCPUs (AMD EPYC).", "PBEsol+U DFPT permittivity and Born charges with their ground state (28 atoms, 72 k-points, spin-polarised): 5.0 min on 16 vCPUs (AMD EPYC).", "pydefect, image-charge correction: 1 s on 4 vCPUs (Intel Xeon).", "HSE06 ΔSCF core-level binding energy from a ground state and a core-hole run, with its SCF unconverged (112 atoms, 4 k-points, spin-polarised): 25 min on 32 vCPUs (AMD EPYC).", "Together these used 15 vCPU-hours."]}}